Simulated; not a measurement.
{"series": "A film of a polar (Pca2₁) fluorite-type crystal (001), 4 cation planes thick, at the polar bulk's lattice, between Mo(110) electrodes", "what_changes": "the film", "about": "These values are gathered from the members' own records, and the series may have further members that aren't given here. A pair of members is compared in the methods that have both. The methods disagree on it if two put it in opposite orders, each by more than any stated margin, and it's otherwise too close to tell if one is within that margin. Signs are counted likewise. A percentage is null where the mean size is within the margin. Agreement between methods doesn't show that they're right.", "quantities": [{"quantity": "the upward polarisation in the film's middle, as a share of the bulk's at the same strain, after relaxing from the upward state", "methods_and_checks": ["Each is a shorted, periodic stack at 0 K, relaxed in r²SCAN+rVV10 in VASP from one domain, with interfaces that the learned potential PET-MAD proposed. The other methods are single points on that structure. The electrodes are strained onto the film, by amounts and in cells that can differ between members. An alloy is one ordered arrangement. A stack with an electrode of pure Fe, Co or Ni has collinear spin, and any other has no spin, even if it's magnetic. The barriers' changes on switching also miss our mark. Eight are a mean of 0.7 eV (130%) from measured ones, which is worse than guessing no change. SrRuO₃'s screening length on BaTiO₃ is 2.1 and 3.4 times two measured ones. An electrode twice as thick moved two stacks' changes by 0.05 eV (14 and 10%). Faces of nearly the same energy can have very different barriers, and the search can miss a lower one. Between HfO₂, Hf₀.₅Zr₀.₅O₂ and ZrO₂ on one electrode, beyond the usual shift between those films, 30% of the barriers differed by over 0.25 eV (14% of their mean), and the worst by 2.5 eV, which can reverse the change on switching. So such a difference may come from the face that was found, and not from the film or electrode."], "members": [{"member": "HfO₂", "note": "Its cell has 79 Å², with an electrode strained by up to 2%. It has doubts on its thinness.", "r²SCAN+rVV10": 1.1}, {"member": "Hf₀.₅Zr₀.₅O₂", "note": "Its cell has 79 Å², with an electrode strained by up to 3%. The film is reconstructed at the face that the polarisation points towards, which can move a barrier by several tenths of an eV. It has doubts on its thinness.", "r²SCAN+rVV10": 0.96}, {"member": "ZrO₂", "note": "Its cell has 80 Å², with an electrode strained by up to 3%. Polarised upwards: Its middle is no longer one crystal: its layers differ, or its cells side by side do, as in domains. So no barrier or polarisation is given. The film is reconstructed at both faces, which can move a barrier by several tenths of an eV. It has doubts on its thinness."}]}]}